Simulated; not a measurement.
{"formula": "Sn2Nb2O7", "space_group": "C2/m", "property": "large polarons", "method": {"name": "r²SCAN, by Fröhlich's model and Feynman's solution of it, from the band masses, the Born charges and the vibrations at Γ", "program": "dft", "known_error": "In our tests on six simple semiconductors and halides, the electrons' coupling lay within 20% of the value that follows from measurements in five (listed by Devreese, arXiv:cond-mat/0004497) and was half of it in CuCl (whose measured phonon we took from memory), and holes, edges of d or f bands and compounds of Pb, Bi or Po weren't tested."}, "notes": ["Spin–orbit coupling is left out. Where an edge is made of the levels of Sn, other than s levels, it can change that carrier's mass severalfold, and the other values change with the mass.", "Masses are in electron masses, at the polar phonons' energy from each band edge, and α is the Fröhlich coupling. The model leaves out short-range forces, which can trap a carrier whatever its α.", "Here k is in the reciprocal vectors of the cell that is given.", "The remaining notes are on the crystal's structure and ground state.", "The gap in r²SCAN is typically 20 to 30% too narrow, by our tests."], "caution": "Some of these results are doubtful; see the notes after them.", "values": {"electron_frohlich_coupling": null, "electron_polaron_binding_meV": null, "electron_polaron_mass_m_e": null, "hole_frohlich_coupling": 2.58, "hole_polaron_binding_meV": 135, "hole_polaron_mass_m_e": 1.5, "mean_longitudinal_polar_phonon_meV": 51}, "structure": {"cell": {"a": 8.043, "b": 7.209, "c": 5.433, "beta": 93.94}, "sites": [["Sn", "4g", 0, 0.2641, 0], ["Nb", "4i", 0.2417, 0, 0.5007], ["O", "2c", 0, 0, 0.5], ["O", "4i", 0.3871, 0, 0.7972], ["O", "8j", 0.1977, 0.3111, 0.7021]], "relaxed_in": "r²SCAN", "starting_structure": "a calculated one from the Alexandria database"}, "ground_state": {"method": "r²SCAN", "program": "dft", "energy_above_hull_meV_per_atom": 100, "magnetic_order": "none"}, "notes_on_the_results": {"notes": ["ε∞ is 5.75 and ε₀ is 46.7, and 1/ε∞ − 1/ε₀, as a mean over directions, is 0.148. The longitudinal polar modes that screen most lie between 17 and 99 meV. One mean stands for them only roughly.", "Electrons, at a point near k = (0.38, 0, 0.2): the conductivity mass is 1.3, and α uses ⟨√m⟩² = 1.3. Summed over the polar modes, α is 2.96, and with a mean phonon of 51 meV the length √(ħ/2mω) is 7.6 Å. The polaron is bound by 156 meV, and its mass is 2.4. None of these numbers for the electrons counts as a value, since in r²SCAN another valley at the zone-boundary point k = (1, 0, −0.5), or a flat stretch of the band, lies within 0.05 eV of their edge, and the model leaves that out.", "Holes, at the zone-boundary point k = (0, 0, 0.5): the conductivity mass is 0.77, and α uses ⟨√m⟩² = 0.94. Summed over the polar modes, α is 2.58, and with a mean phonon of 50 meV the length √(ħ/2mω) is 9.0 Å. The polaron is bound by 135 meV, and its mass is 1.5. With the band's anisotropy, the coupling is taken to add to the polaron's mass as α = 3.22 would in a round band. By direction and band, the masses run from about 0.47 to 5.8 or more, so one mass stands for them only roughly.", "The lowest vibration at Γ, at 14 cm⁻¹, is too near zero to tell whether the crystal would distort."]}, "run_times": {"this_property": ["r²SCAN DFPT Γ-point phonons, permittivity and Born charges with their ground state (11 atoms, 96 k-points, further k-points of its own for the field's response): 29 s on 16 vCPUs (AMD EPYC).", "r²SCAN DFPT Γ-point phonons with their ground state (11 atoms, 384 k-points): 48 s on 16 vCPUs (AMD EPYC).", "r²SCAN single point with band energies (11 atoms, 72 k-points, bands at 197 k-points): 9 s on 16 vCPUs (AMD EPYC).", "r²SCAN single point with band energies, 5 runs (11 atoms, 72 k-points): from 6 s (bands at 1 k-point) to 16 s (bands at 105 k-points) on 4 vCPUs (AMD EPYC), summing to 49 s.", "Together these used 26 vCPU-minutes."]}}